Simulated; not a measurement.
{"formula": "V4Ru5Cu", "space_group": "P4/mmm", "property": "orbital make-up of the electronic states", "method": {"name": "r²SCAN, with Löwdin's projections of the states", "program": "our DFT code", "known_error": "In our tests on 61 crystals, our DFT code and VASP agreed within 0.05 eV on a centre and 1 point on a share nine times in ten, but another choice of orbitals often changes a share by 10 to 60% of itself, and typically moves a centre by 0.1 eV, or by 0.3 for an early metal's d and 0.7 for a metal's p."}, "notes": ["Our DFT code projects the states on free atoms' orbitals, made orthogonal by Löwdin's method, and our own script averages over energy, so counts and shares are approximate.", "A shell's centre is the mean energy of the middle 80% of its filled states, over all its element's atoms, and its marks are the means around their 10% and 90% points. Its count includes its share of the bonds, so a formally empty shell has one too.", "Energies are from the Fermi level, and states are counted down to −12 eV, or −17 for V 3d. A shell may have gaps between its marks, so its centre is a mean and needn't be a level. Weight in a distant band can pull a mark far out, and the centre too.", "Densities of states are of both spins, and are converged to about 5%, except beside narrow peaks and in dips. Those at the Fermi level are averaged over about 0.1 eV, so beside a steep edge they take in its tail.", "The rest of the states lies in shells that aren't named, such as most elements' outer s, or in no orbital, as between the atoms. Most metals' empty p shells aren't projected on, so their neighbours' counts and shares take in part of that weight.", "The remaining notes are on the crystal's structure and ground state.", "r²SCAN can give a metal moments that are too large, or that the real one lacks, and can choose the wrong order."], "caution": "The crystal's structure or ground state is in some doubt; see the notes after the results.", "values": {"filled_shells": {"V 3d": {"electrons_per_atom": 3.8, "centre_eV": -2.86, "lower_mark_eV": -5.0, "upper_mark_eV": -0.6}, "Ru 4d": {"electrons_per_atom": 7.3, "centre_eV": -3.36, "lower_mark_eV": -5.2, "upper_mark_eV": -1.2}, "Cu 3d": {"electrons_per_atom": 9.7, "centre_eV": -2.82, "lower_mark_eV": -4.5, "upper_mark_eV": -1.2}}, "states_at_the_fermi_level_per_eV_per_atom": 0.64, "mean_states_per_eV_per_atom_in_ranges_from_the_fermi_level": {"−1.5 to 0 eV": 0.75, "−0.3 to 0 eV": 0.58, "0 to 0.3 eV": 0.94, "0 to 1.5 eV": 1.55}, "shares_at_the_fermi_level_percent": {"V 3d": 59, "Ru 4d": 31, "Cu 3d": 2, "the rest": 7}, "states_at_the_fermi_level_per_eV_per_atom_of_its_element": {"V 3d": 0.95, "Ru 4d": 0.4, "Cu 3d": 0.14}}, "structure": {"cell": {"a": 3.002, "c": 14.683}, "sites": [["V", "2g", 0, 0, 0.1032], ["V", "2g", 0, 0, 0.312], ["Ru", "1c", 0.5, 0.5, 0], ["Ru", "2h", 0.5, 0.5, 0.2018], ["Ru", "2h", 0.5, 0.5, 0.3975], ["Cu", "1b", 0, 0, 0.5]], "relaxed_in": "r²SCAN", "starting_structure": "a calculated one from the Open Quantum Materials Database"}, "ground_state": {"method": "r²SCAN", "program": "our DFT code", "energy_above_hull_meV_per_atom": 33, "magnetic_order": "ferromagnetic", "kind_of_order_is_decided_in_this_method": false}, "notes_on_the_results": {"notes": ["Within 1.5 eV of the Fermi level the density of states, per eV and atom and averaged over about 0.1 eV, is highest (1.95) at +0.75 eV. Within 1.5 eV of the Fermi level it is lowest (0.51) at −0.40 eV.", "The remaining notes are on the crystal's structure and ground state.", "The magnetic order is undecided, since the lowest states are too close to rank with confidence."]}, "run_times": {"this_property": ["Our DFT code, r²SCAN single point with density of states (10 atoms, 432 k-points, 2,420-point k-mesh for the density of states, spin-polarised): 34 s on 16 vCPUs (AMD EPYC)."]}}